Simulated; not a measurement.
{"formula": "SrInSn4", "space_group": "F-43m", "property": "Mössbauer parameters", "of": {"nucleus": "119Sn"}, "method": {"name": "r²SCAN", "program": "dft", "known_error": "In our tests its isomer shifts missed 27 measured ones by 0.12 mm/s on average, and its splittings were typically a quarter off, and too large for tin(II)."}, "notes": ["The parameters are for atoms at rest. Velocities are for the γ ray of 23.87 keV. The splitting has the sign of eQVzz, for the excited level's tabulated quadrupole moment Q of −132 mb (Stone, IAEA, INDC(NDS)-0833, 2021).", "The isomer shift is against CaSnO₃ or SnO₂, from the density at the nucleus by a straight line that is fitted to the measured shifts of 27 sites. How well it ranks similar crystals hasn't been tested.", "Spin–orbit coupling is left out, which can move the gradients at and beside In and Sn. In our tests it moved some heavy elements' by next to nothing, and Bi's in Bi₂Se₃ by over half.", "The remaining notes are on the crystal's structure and ground state.", "r²SCAN puts grey tin, the reference for Sn, about 0.1 eV per atom too far below white tin, the metal (against the real difference in Mehl et al., arXiv:2010.07168). So a metal's formation energy can be about 0.1 eV too high for each Sn atom, as our fit to measured intermetallics also finds, with a wide scatter. That changes its energy above the hull only where elemental Sn is a competing phase."], "values": {"sites": {"Sn": {"isomer_shift_mm_per_s": 2.57, "quadrupole_splitting_mm_per_s": -0.43, "Vzz_1e21_V_per_m2": 5.18, "asymmetry": 0, "Vzz_axis": "along ⟨111⟩"}}}, "structure": {"cell": {"a": 8.909}, "sites": [["Sr", "4a", 0, 0, 0], ["In", "4c", 0.25, 0.25, 0.25], ["Sn", "16e", 0.6258, 0.6258, 0.6258]], "relaxed_in": "r²SCAN", "starting_structure": "a calculated one from the Alexandria database"}, "ground_state": {"method": "r²SCAN", "program": "dft", "energy_above_hull_meV_per_atom": 147, "magnetic_order": "none"}, "notes_on_the_results": {"notes": ["By Löwdin's projections, Sn's valence shell holds 1.54 s and 2.49 p electrons, of which the p orbital along the axis of Vzz holds 0.74 electrons, and the two across it 0.87 each on average. These counts move charge from anions to cations, so they compare only between sites with like neighbours, and to about 0.03 electron. In our tests an imbalance of under 0.2 electron followed the gradient poorly. In a few test crystals an s electron was worth about +3.6 mm/s of shift, and a p electron −0.4.", "The remaining notes are on the crystal's structure and ground state.", "Another structure of this formula, one from Alexandria in space group Immm, lies 101 meV per atom below the crystal."]}, "run_times": {"this_property": ["r²SCAN single point with electric field gradients, 2 runs (6 atoms): 18 s (10×10×10 k-mesh) and 28 s (13×13×13 k-mesh) on 4 vCPUs (Intel Xeon).", "r²SCAN single point (6 atoms, 8×8×8 k-mesh): 16 s on 4 vCPUs (Intel Xeon).", "Together these used 4.1 vCPU-minutes."]}}